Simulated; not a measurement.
{"formula": "TlHgPF6", "space_group": "Cm", "property": "band gap", "method": {"name": "HSE06, without phonons or spin–orbit coupling, but for the values that name the coupling", "program": "dft", "known_error": "In our tests on ten halides of Tl or Pb, HSE06 without spin–orbit coupling missed the measured gap by 0.3 eV on average, either way."}, "notes": ["HSE06's band edges were sought on its k-mesh, at points where the ground state's bands lie at or near their edges, and where its own levels pointed to a narrower gap. So a place that symmetry doesn't fix is usually taken from those bands, and is only rough.", "The change that spin–orbit coupling makes to the gap is from HSE06 made self-consistent with it.", "In our tests on five halides of Tl or Pb, HSE06's gap with the coupling was 0.4 to 1.0 eV narrower than the measured one.", "Coordinates of k are in the reciprocal axes of the conventional cell."], "caution": "The crystal's structure or ground state is in some doubt; see the notes after the results.", "structure": {"cell": {"a": 9.701, "b": 5.384, "c": 5.553, "beta": 91.54}, "sites": [["Tl", "2a", 0, 0, 0], ["Hg", "2a", 0.3273, 0, 0.1698], ["P", "2a", 0.6685, 0, 0.5912], ["F", "2a", 0.608, 0, 0.8621], ["F", "2a", 0.7268, 0, 0.3221], ["F", "4b", 0.0586, 0.2859, 0.5149], ["F", "4b", 0.2784, 0.2884, 0.6717]], "relaxed_in": "r²SCAN+rVV10", "starting_structure": "a calculated one from the Alexandria database"}, "values": {"band_gap_eV": 2.86, "gap_type": "indirect", "valence_top_at": "Γ", "conduction_bottom_at": "near k = (0.01, 0.63, 0)", "least_direct_gap_eV": 3.95, "least_direct_gap_at": "near k = (0.21, 0.04, −0.48)", "band_gap_with_spin_orbit_eV": 2.49, "least_direct_gap_with_spin_orbit_eV": 3.39}, "ground_state": {"method": "r²SCAN+rVV10", "program": "dft", "energy_above_hull_meV_per_atom": 63, "band_gap_eV": 2.62, "band_gap_with_spin_orbit_eV": 2.24, "magnetic_order": "none"}, "notes_on_the_results": {"notes": ["The remaining notes are on the crystal's structure and ground state.", "The crystal's relaxation began in space group P1 with 9 atoms in the primitive cell, and ended within 0.03 Å of the higher symmetry of space group Cm.", "The crystal's strongest bonds, judged by their lengths, formed layers before its relaxation, and now form a three-dimensional network."]}, "run_times": {"this_property": ["HSE06 single point with band energies, 2 runs (9 atoms): 16 s (3×3×3 k-mesh, bands at 2 k-points) and 23 s (64 k-points, bands at 3 k-points) on 16 vCPUs (Intel Xeon).", "HSE06+SOC single point with band energies (9 atoms, 3×3×3 k-mesh, bands at 2 k-points): 91 s on 16 vCPUs (Intel Xeon).", "Together these used 35 vCPU-minutes."]}}